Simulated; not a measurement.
{"formula": "Pb5S2I6", "space_group": "C2/m", "property": "relaxed structure and ground state", "method": {"name": "BEEF-vdW", "program": "VASP 6.6.1", "in_general": "The crystal is relaxed with density functional theory in VASP, a plane-wave PAW code, using BEEF-vdW, a nonlocal van der Waals functional that was trained on molecules, solids and surfaces, with spin. DFT starts from a learned potential's guess (PET-MAD or PET-OMat) where that lies near the starting structure, and from the starting structure too where the guess goes far. A few collinear magnetic orders are tried wherever a moment survives, and the relaxation keeps the starting symmetry unless such an order lowers it. All this is at 0 K, for perfectly ordered crystals, without zero-point energy, spin–orbit coupling or a Hubbard U. VASP gives the energies, forces and stresses, and our own optimiser moves the atoms and the cell, with the stress corrected for the finite cutoff.", "caveats": ["Spin–orbit coupling, which is left out, may narrow this gap. In our tests on 186 insulators with lead, pooled over methods from PBE and r²SCAN to hybrids and G₀W₀, it took 0.3 eV off the gap in the median, and up to 1.4."]}, "values": {"volume_Å3_per_atom": 39.98, "density_g_per_cm3": 5.95, "formation_energy_eV_per_atom": -0.647, "band_gap_eV": 1.95, "least_direct_gap_eV": 1.95, "magnetic_order": "none"}, "structure": {"cell": {"a": 15.135, "b": 4.56, "c": 15.239, "beta": 98.72}, "sites": [["Pb", "2a", 0, 0, 0], ["Pb", "4i", 0.1321, 0, 0.4644], ["Pb", "4i", 0.2153, 0, 0.754], ["S", "4i", 0.2806, 0, 0.5946], ["I", "4i", 0.1282, 0, 0.1995], ["I", "4i", 0.3726, 0, 0.0703], ["I", "4i", 0.4256, 0, 0.3618]], "relaxed_in": "BEEF-vdW", "starting_structure": "a measured one from the Crystallography Open Database", "before_relaxation": {"space_group": "C2/m", "cell": {"a": 14.338, "b": 4.437, "c": 14.552, "beta": 98.04}, "sites": [["Pb", "2a", 0, 0, 0], ["Pb", "4i", 0.1266, 0, 0.4633], ["Pb", "4i", 0.2164, 0, 0.7606], ["S", "4i", 0.2803, 0, 0.5943], ["I", "4i", 0.1185, 0, 0.2043], ["I", "4i", 0.3637, 0, 0.064], ["I", "4i", 0.4266, 0, 0.3565]]}}, "measured": ["Measured at an unlisted temperature: a = 14.338 Å, b = 4.437 Å, c = 14.552 Å and β = 98.04° (Zeitschrift für Naturforschung B 25, 223, 1970; COD 7222854). The relaxed volume is 13.4% larger. In the measured cell, the relaxed fractional coordinates put every atom within 0.17 Å of its measured place."], "notes_on_the_results": {"notes": ["Relaxed Pb₅S₂I₆: space group C2/m, 13 atoms in the primitive cell, 39.98 Å³ per atom, 5.95 g/cm³", "Neighbours: Pb1 has 6 I (4 at 3.27 and 2 at 3.35 Å) [PbI₆ octahedron]. Pb2 has 3 S (1 at 2.76 and 2 at 2.85 Å) and 5 I (2 at 3.70, 2 at 3.99 and 1 at 4.03 Å). Pb3 has 1 S at 2.76 Å and 6 I (2 at 3.29, 2 at 3.42 and 2 at 3.90 Å). S has 4 Pb (2 at 2.76 and 2 at 2.85 Å). I1 has 3 Pb (2 at 3.29 and 1 at 3.35 Å). I2 has 4 Pb (2 at 3.27 and 2 at 3.90 Å, the nearest two 88° apart). I3 has 6 Pb (2 at 3.42, 2 at 3.70 and 2 at 3.99 Å).", "The strongest bonds, judged by their lengths, form layers, and the shortest contact between those is Pb–I at 3.90 Å.", "Formation energy: −0.647 eV per atom, from fcc Pb (space group Fm-3m), orthorhombic S₈ (space group Fddd) and solid I₂ (space group Cmce).", "Magnetism: no moments survive from a start with parallel spins.", "Band gap (BEEF-vdW): 1.95 eV, direct, at the zone-boundary point k = (1, 0, 0). Spin–orbit coupling, which is left out, may narrow this gap. In our tests on 186 insulators with lead, pooled over methods from PBE and r²SCAN to hybrids and G₀W₀, it took 0.3 eV off the gap in the median, and up to 1.4. Here k is in the reciprocal axes of the conventional cell."]}, "run_times": {"this_calculation": ["VASP, BEEF-vdW single point (13 atoms, 15 k-points, spin-polarised, light settings): 2.5 min on 16 vCPUs (Intel Xeon).", "The learned potential PET-OMat, finite-difference Hessian to precondition DFT's relaxation, 2 runs (13 atoms): 10 s each on 4 vCPUs (AMD EPYC).", "VASP, BEEF-vdW relaxation, 2 runs (13 atoms): 5.5 min (15 k-points, 5 steps) and 7.7 min (48 k-points, 3 steps) on 16 vCPUs.", "VASP, BEEF-vdW single point with band energies (13 atoms, 25 k-points, bands at 78 k-points): 5.1 min on 16 vCPUs (AMD EPYC).", "Together these used 5.6 vCPU-hours."]}}